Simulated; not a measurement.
{"material": "rutile TiO₂ with 1 Sc for Ti and 1 Sb for Ti in 8 formula units, in the lowest arrangement found, stress-free", "wanted": "its permittivity, soft modes and gap, as a capacitor's dielectric", "series": ["rutile TiO₂ with 1 M for Ti and 1 Sb for Ti in 8 formula units, in the lowest arrangement found, stress-free: M changes", "rutile TiO₂ with 1 Sc for Ti in 8 formula units, made neutral, in the lowest arrangement found, stress-free: what makes it neutral changes", "rutile TiO₂ with 1 Sc for Ti and 1 M for Ti in 8 formula units, in the lowest arrangement found, stress-free: M changes", "rutile TiO₂ with n times 1 Sc for Ti and 1 Sb for Ti, in the lowest arrangement found, stress-free: the share changes"], "method": "Plane-wave PAW DFT in VASP 6.6.1 (a patched build, r10), at 0 K and without spin, in a neutral periodic cell, Ti₆ScSbO₁₆. It has a cutoff of 600 eV, mostly the GW potentials, a correction for Pulay stress, and 16 k-points, moved a quarter of a step off Γ. The learned potential PET-MAD relaxed all 4 distinct arrangements of the added and missing atoms. It then searched for distortions from 37 shaken starts, and PBEsol relaxed its lowest 3 minima and went on from the lowest. As the cell repeats, its added Sb and Sc atoms form endless sheets of sites under 4.7 Å apart. Each functional relaxed the atoms and the lattice itself, and went on downhill wherever a vibration at Γ was unstable, alone or with a strain, whose stiffness was taken from the learned potential. So only distortions with this cell's period were tried. Force constants are by central differences: along all 69 directions in PBEsol, and along the soft and polar ones (14 in r²SCAN+rVV10 and 16 in the LDA) in the others, with PBEsol's between the rest. Optical permittivities and Born charges are by perturbation theory, which VASP doesn't have for meta-GGAs. So each permittivity that is labelled r²SCAN+rVV10 has that functional's structure and forces, but PBEsol's optical part and Born charges on that structure. For fields of 1 MV/cm, the atoms are relaxed at fixed strain under the field's forces on their zero-field Born charges, with the symmetry that the field leaves. Gaps are on a finer mesh through Γ. A hybrid's is for the r²SCAN+rVV10 structure, as PBEsol's gap there plus the hybrid's change from it on a coarse mesh. The dielectric-dependent hybrid is PBE0 with its share of exact exchange set to 1 over PBEsol's mean optical permittivity there.", "definitions": "Permittivities are relative and at fixed strain, for one domain with classical ions at 0 K, and have no part from moving walls, hopping defects or carriers. a, b and c are the conventional axes of the ideal rutile structure, as this cell deforms them. Where it shears them, values along a, b and c are along the three perpendicular directions that lie nearest to them. A mean is a third of the trace. A numerical range is for every force constant being 0.1 eV/Å² stiffer or softer, and a permittivity is given as over a value where a direction that carries a dipole is too flat to resolve. The permittivity between two fields is the change in electric displacement over the change in field, each applied to the relaxed cell. An axis's soft mode is the lowest transverse vibration that gives at least a tenth of the ions' permittivity along it, or else the one that gives most. Where several give about a tenth, a slight change in the forces can change which that is. A negative frequency is an imaginary one. A polar distortion is one that allows a polarisation which the ions on their ideal sites wouldn't, and may be only a dopant's off-centring. Shifts are from the nearest ideal sites, less the anions' mean shift. Their polarisation has no part from the electrons, and includes that of the atoms that move around a dopant or vacancy, which isn't ferroelectricity. Space groups hold within 0.012 Å, and coordinations are Hoppe's effective ones. A cell's framework is the bonds of the cations on Ti's sites, up to 1.3 times each one's mean length. The cell counts as its phase while it keeps most of the ideal framework's bonds, gains few others, and keeps roughly its shape, so it may be tilted, distorted, or rebuilt around a dopant.", "known_errors": ["Against measurements, where the first method is judged by marks that were set beforehand. In these checks alone, a cell with any polar distortion counts as having a 1/ε of 0, since none of the measured crystals is ferroelectric.", "1/ε of rutile, anatase, SnO₂ and GeO₂ at room temperature, in r²SCAN+rVV10, PBEsol and the LDA: 7 values are off by a mean 27%, 31% and 21%, or with signs −23%, −31% and −19% (mark 20%). That misses.", "1/ε of rutile, titanates and BaZrO₃ under 50 K, in r²SCAN+rVV10, PBEsol and the LDA: 6 values are off by a mean 32%, 49% and 31%, or with signs −27%, −49% and −2.7% (mark 20%). That misses.", "1/ε between undoped oxides or their axes, in r²SCAN+rVV10, PBEsol and the LDA: 20 changes are off by 23%, 24% and 26% of their mean size (mark 50%); the sign is right in 20, 20 and 20 of 20 (mark 80%). That passes. Scored again afterwards, with each polar cell's own permittivity: 20 changes are off by 24%, 26% and 26% of their mean size; the sign is right in 20, 19 and 20 of 20.", "1/ε with doping or alloying, in rutile, perovskites and MgO, where Al in rutile has only a sign, in r²SCAN+rVV10, PBEsol and the LDA: 7 changes are off by 132%, 122% and 136% of their mean size (mark 50%); the sign is right in 8, 5 and 7 of 10 (mark 80%). That misses. Scored again afterwards, with each polar cell's own permittivity: 7 changes are off by 62%, 72% and 63% of their mean size; the sign is right in 8, 6 and 7 of 10.", "SrTiO₃'s permittivity between ±1 MV/cm at room temperature, from a fit that is probably extrapolated, and which of two directions in rutile a field lowers more, in r²SCAN+rVV10, PBEsol and the LDA: 1 value is off by 39%, 54% and 17%, or with signs 39%, 54% and 17% (mark 30%); the sign is right in 1, 1 and 1 of 1 (mark 100%). That misses.", "Undoped oxides' soft modes at room temperature, in r²SCAN+rVV10, PBEsol and the LDA: 11 values are off by a mean 17%, 27% and 15%, or with signs −14%, −27% and −9% (mark 15%). That misses.", "Undoped oxides' lattice constants at room temperature, in r²SCAN+rVV10, PBEsol and the LDA: 12 values are off by a mean 0.2%, 0.3% and 1.2%, or with signs −0.2%, −0.3% and −1.2% (mark 0.5%). That passes.", "Undoped oxides' optical permittivity, which for the first method is PBEsol's on its structure, in r²SCAN+rVV10, PBEsol and the LDA: 7 values are off by a mean 15%, 16% and 15%, or with signs 15%, 16% and 15% (mark 10%). That misses.", "Undoped oxides' gaps, mostly optical ones, in HSE06, the dielectric-dependent hybrid, r²SCAN+rVV10, PBEsol and the LDA: 18 values are off by a mean 8%, 6%, 29%, 42% and 40%, or with signs −2.6%, 3.0%, −29%, −42% and −40% (mark 10%); 11 changes are off by 38%, 20%, 38%, 48% and 43% of their mean size (mark 50%); the sign is right in 10, 11, 10, 9 and 10 of 11 (mark 80%). That passes.", "Undoped rutile TiO₂ is much too soft here. Its permittivity in r²SCAN+rVV10 is about 270 along a and 440 along c, against a measured 90 and 167 at room temperature, and 115 and 251 at 4 K (Samara and Peercy). So it probably turns polar too readily with strain or dopants. In PBEsol even the stress-free crystal distorts, by its vibration at (½, ½, ¼), which the real one doesn't.", "A ferroelectric cell's permittivity is that of one frozen domain. So a dopant or strain that makes it more polar can lower it here, and yet raise it at room temperature, by bringing the Curie point nearer. No such permittivity has a check against measurements.", "A finer k-mesh moved a soft mode's force constant by up to 0.1 eV/Å² in rutile, anatase and SrTiO₃, which is about 3% of a permittivity of 100, and 30% of one of 1,000. Equivalent axes can differ by as much. Four cases were repeated whole on finer meshes, which moved their gaps by under 1%.", "In the first 63 repeats in Quantum ESPRESSO, with other potentials, PBEsol's 1/ε differed by a median 3%. Soft crystals differed more: KTaO₃'s permittivity was about 330 here and 2,500 there, and BaO's 109 and 75.", "A doped cell is one arrangement, and not an average over them. So the arrangement, and the cell's shape, can decide the sign of a change, and of a trend with the share.", "The learned potential slightly favours polar forms. Of the first 135 cells that were searched again from another seed, two ended lower, by 1 and 4 meV per formula unit. "], "static_permittivity_along_a_b_c": {"r²SCAN+rVV10": [78.6, 78.6, 189], "PBEsol": [76.5, 76.5, 259], "LDA": [74.5, 74.5, 162]}, "mean_static_permittivity": {"r²SCAN+rVV10": 115, "PBEsol": 137, "LDA": 104}, "principal_static_permittivities": {"r²SCAN+rVV10": [51.5, 104, 191], "PBEsol": [43.9, 105, 264], "LDA": [56.3, 91.4, 163]}, "optical_permittivity_along_a_b_c": {"PBEsol on the r²SCAN+rVV10 structure": [6.32, 6.32, 7.22], "PBEsol": [6.23, 6.23, 7.18], "LDA": [6.37, 6.37, 7.25]}, "along c (the most polarisable axis in PBEsol)": {"static_permittivity's_numerical_range": {"r²SCAN+rVV10": [174, 207], "PBEsol": [229, 301], "LDA": [151, 174]}, "permittivity_between_fields_of_±1_MV_per_cm": {"r²SCAN+rVV10": 158, "PBEsol": 186, "LDA": 140}, "polarisation_gained_in_each_field_uC_per_cm2": {"r²SCAN+rVV10": [13.88, 13.88], "PBEsol": [16.41, 16.41], "LDA": [12.33, 12.33]}, "energy_stored_in_each_field_J_per_cm3": {"r²SCAN+rVV10": [6.3, 6.3], "PBEsol": [7.05, 7.05], "LDA": [5.69, 5.69]}}, "soft_mode_along_a_b_c_per_cm": {"r²SCAN+rVV10": [119, 119, 80], "PBEsol": [114, 114, 67], "LDA": [117, 117, 88]}, "its_share_of_the_ions'_permittivity": {"r²SCAN+rVV10": [0.25, 0.25, 0.83], "PBEsol": [0.28, 0.28, 0.87], "LDA": [0.23, 0.23, 0.79]}, "the_cell's_lowest_and_highest_optical_vibration_per_cm": {"PBEsol": [67, 800]}, "gap_eV": {"r²SCAN+rVV10": 2.43, "PBEsol": 2.03, "LDA": 1.99, "HSE06": 3.63, "dielectric-dependent hybrid": 3.44}, "dielectric-dependent_hybrid's_share_of_exact_exchange": 0.151, "space_group": {"r²SCAN+rVV10": "C2/m", "PBEsol": "C2/m", "LDA": "C2/m"}, "a_b_c_A": {"r²SCAN+rVV10": [4.623, 4.623, 3.013], "PBEsol": [4.635, 4.635, 3.006], "LDA": [4.59, 4.59, 2.984]}, "angles_deg": {"r²SCAN+rVV10": [90.1, 89.9, 90.2], "PBEsol": [90.1, 89.9, 90.3], "LDA": [90.0, 90.0, 90.0]}, "volume_per_formula_unit_A3": {"r²SCAN+rVV10": 32.19, "PBEsol": 32.29, "LDA": 31.43}, "mean_polar_shift_of_Ti_along_a_b_c_A": {"r²SCAN+rVV10": [0.0, 0.0, 0.0], "PBEsol": [0.0, 0.0, 0.0], "LDA": [0.0, 0.0, 0.0]}, "what_explains_them_in_r²SCAN+rVV10": {"by_element": {"Ti": {"mean_bond_A": 1.951, "shortest_bond_A": 1.852, "coordination": 5.8, "largest_shift_A": 0.11, "mean_PBEsol_born_charge_along_a_b_c_e": [5.95, 5.95, 6.87]}, "Sb": {"mean_bond_A": 1.988, "shortest_bond_A": 1.977, "coordination": 6.0, "largest_shift_A": 0.0, "mean_PBEsol_born_charge_along_a_b_c_e": [5.56, 5.56, 5.47]}, "Sc": {"mean_bond_A": 2.072, "shortest_bond_A": 2.052, "coordination": 6.0, "largest_shift_A": 0.0, "mean_PBEsol_born_charge_along_a_b_c_e": [4.18, 4.18, 5.39]}, "O": {"largest_shift_A": 0.12, "mean_PBEsol_born_charge_along_a_b_c_e": [-2.84, -2.84, -3.25]}}, "framework's_bonds": {"ideal": 48, "lost": 0, "new": 0}, "valence_edge": {"over_the_mean_potential_at_the_oxygen_cores_eV": 122.73, "elements'_shares": {"O": 0.98}}, "conduction_edge": {"over_the_mean_potential_at_the_oxygen_cores_eV": 125.16, "elements'_shares": {"Ti": 0.78, "O": 0.14, "Sb": 0.07}}}, "changes": {"from": "rutile TiO₂, stress-free", "1000 over the mean static permittivity": {"r²SCAN+rVV10": 5.6, "PBEsol": 5.2, "LDA": 5.6, "methods_agree_on_the_sign": "yes"}, "the permittivity between fields of ±1 MV/cm along the most polarisable axis": {"r²SCAN+rVV10": -146.0, "PBEsol": -229.0, "LDA": -132.0, "methods_agree_on_the_sign": "yes"}, "the gap, in eV": {"r²SCAN+rVV10": 0.22, "PBEsol": 0.16, "LDA": 0.15, "HSE06": 0.23, "dielectric-dependent hybrid": 0.44, "methods_agree_on_the_sign": "yes"}}, "r²SCAN+rVV10_structure": {"cell_A": [[4.616, 4.616, 0.0], [4.629, -4.629, 0.005], [-4.626, 0.01, -6.027]], "fractional_positions": {"Ti": "0.3818 0.8701 0.7637; 0.8682 0.3799 0.7363; 0.2572 0.2510 0.5145; 0.9928 0.9990 0.9855; 0.7470 0.7561 0.4939; 0.5030 0.4939 0.0061", "Sb": "0.1250 0.6250 0.2500", "Sc": "0.6250 0.1250 0.2500", "O": "0.3756 0.1807 0.7511; 0.3755 0.5692 0.7510; 0.0530 0.7498 0.4995; 0.4465 0.7498 0.4995; 0.1245 0.3175 0.2491; 0.1255 0.9325 0.2509; 0.1970 0.5002 0.0005; 0.8744 0.0693 0.7489; 0.8745 0.6808 0.7490; 0.5591 0.2599 0.5189; 0.9598 0.2599 0.5189; 0.6251 0.4386 0.2503; 0.2902 0.9901 0.9811; 0.6909 0.9901 0.9811; 0.6249 0.8114 0.2497; 0.8035 0.5002 0.0005"}}, "run_times": ["a search with the learned potential PET-MAD, 3 runs (24 atoms): 57 to 76 s each on 16 vCPUs (Intel Xeon).", "PBEsol relaxation in VASP, 14 runs (24 atoms): 91 to 994 s each on 16 vCPUs (AMD EPYC).", "PBEsol forces on displaced atoms in VASP, 8 runs (24 atoms): 673 to 1,150 s each on 16 vCPUs (AMD EPYC, Intel Xeon).", "r²SCAN+rVV10 relaxation in VASP, 3 runs (24 atoms): 481 to 1,296 s each on 16 vCPUs (AMD EPYC).", "PBEsol permittivity and Born charges by perturbation theory in VASP, 3 runs (24 atoms): 989 to 1,691 s each on 16 vCPUs (AMD EPYC).", "r²SCAN+rVV10 forces on displaced atoms in VASP, 8 runs (24 atoms): 596 to 1,400 s each on 16 vCPUs (AMD EPYC).", "r²SCAN+rVV10 relaxation under constant forces in VASP, 3 runs (24 atoms): 1,034 to 1,589 s each on 16 vCPUs (AMD EPYC, Intel Xeon).", "r²SCAN+rVV10 levels on a fine mesh in VASP (24 atoms): 528 s on 16 vCPUs (AMD EPYC).", "PBEsol relaxation under constant forces in VASP (24 atoms): 581 s on 16 vCPUs (AMD EPYC).", "PBEsol levels on a fine mesh in VASP, 4 runs (24 atoms): 216 to 325 s each on 16 vCPUs (AMD EPYC, Intel Xeon).", "LDA relaxation in VASP, 3 runs (24 atoms): 80 to 506 s each on 16 vCPUs (AMD EPYC).", "LDA forces on displaced atoms in VASP, 3 runs (24 atoms): 660 to 716 s each on 16 vCPUs (AMD EPYC, Intel Xeon).", "LDA permittivity and Born charges by perturbation theory in VASP (24 atoms): 1,313 s on 16 vCPUs (AMD EPYC).", "LDA relaxation under constant forces in VASP (24 atoms): 992 s on 16 vCPUs (Intel Xeon).", "LDA levels on a fine mesh in VASP (24 atoms): 390 s on 16 vCPUs (AMD EPYC).", "HSE06 single point in VASP, 3 runs (24 atoms): 619 to 845 s each on 32 vCPUs (AMD EPYC).", "dielectric-dependent hybrid single point in VASP (24 atoms): 703 s on 32 vCPUs (AMD EPYC).", "a search with the learned potential PET-MAD (24 atoms): 124 s on 32 vCPUs (AMD EPYC)."]}